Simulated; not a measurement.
{"material": "amorphous Al₀.₇B₀.₃O₁.₅ on GaN", "family": "amorphous insulators on GaN and silicon carbide", "design": {"channel": "GaN", "host": "Al", "guest": "B", "share": 0.3, "nitrogen": 0}, "what": "one cell of amorphous Al₀.₇B₀.₃O₁.₅", "formula": "Al35B15O75", "method": "Quenched from the melt with the learned potential PET-MAD, which also gave the vibrations, and relaxed with its cell in r²SCAN (our DFT code). The gap with vibrations is from one snapshot, so its difference from the gap at rest is noisy. A gap is at Γ. It passes over one filled level for every 20 anions, and up to as many empty ones that are spread over fewer than ten atoms. The optical permittivity is from r²SCAN in VASP.", "check_against_measurements": {"summary": "Barriers for holes were compared with 18 photoemission values from three groups, mostly of simple oxides on GaN. A change of insulator within one group's values was 0.63 eV off, against 1.03 eV for predicting no change, but among the metal oxides alone it was hardly better than predicting no change. Barriers for electrons failed the same check (1.6 eV off, no better than no change), and oxynitrides, the interface's own dipole and the other properties are unchecked.", "properties": {"barrier for holes": {"bar": "missed, with an error in a change of 0.63 eV, where 0.5 was allowed and predicting no change gives 1.03", "least_change_taken_as_resolved": "0.65 eV"}}, "failed": {"barrier for electrons": "an error in a change of 1.63 eV, against a bar of 0.50 and 1.60 for predicting no change"}}, "known_limit": "Against 12 measured cases on GaN and SiC, ten of this method's conduction edges were within about 0.8 eV, as often high as low. MgO's was about 3 eV too low, and that of an oxide of Al and Ti 1.5 eV too high. So a change in the barrier for electrons between insulators was no better than predicting none.", "caveats": ["By our own rule, a cell is partly crystallised if its cations' strongest Bragg peak is over half a perfect crystal's. Glassy ones have 0.15 to 0.4 of it, and some lie between.", "The hybrid's gaps of these glasses can miss those of real films by about 2 eV either way. Silica's is 9.9 eV against a measured 8.9 (Afanas'ev and Stesmans, 2000), and MgO's barriers on GaN are 2.3 eV for holes and 0.1 for electrons, against a measured 1.2 and 2.8 (Supardan and colleagues, 2019)."], "quench_ps": 13.8, "partly_crystallised": false, "density_g_cm3": 2.525, "optical_permittivity_zz": 2.408, "gap_ev": {"r2scan": 4.855, "hse06": 5.981, "dielectric_dependent_pbe0": 8.414, "dielectric_dependent_pbe0_with_vibrations": 8.352}, "cations": {"Al": {"anions_around": 4.371, "median_bond_angstrom": 1.804}, "B": {"anions_around": 3.2, "median_bond_angstrom": 1.39}}, "largest_force_left_ev_angstrom": 0.029, "structure_from_learned_potential": {"lattice_angstrom": [[11.511, 0.0, 0.0], [0.0, 11.511, 0.0], [0.0, 0.0, 11.511]], "sites_fractional": [["Al", 0.0411, 0.778, 0.465], ["O", 0.7622, 0.6472, 0.0526], ["O", 0.81, 0.4434, 0.116], ["O", 0.966, 0.7702, 0.9445], ["Al", 0.8981, 0.6892, 0.8312], ["O", 0.6729, 0.2691, 0.2137], ["O", 0.6405, 0.7926, 0.4235], ["Al", 0.5176, 0.0401, 0.9263], ["O", 0.0855, 0.434, 0.7765], ["B", 0.6452, 0.2908, 0.3234], ["Al", 0.8138, 0.5861, 0.1848], ["O", 0.9191, 0.2676, 0.7354], ["O", 0.8769, 0.5404, 0.4188], ["Al", 0.4017, 0.572, 0.7311], ["O", 0.1984, 0.3843, 0.1736], ["B", 0.0138, 0.8283, 0.689], ["O", 0.5426, 0.2636, 0.3774], ["O", 0.8825, 0.0246, 0.4252], ["O", 0.899, 0.2788, 0.2785], ["O", 0.5182, 0.9481, 0.0512], ["O", 0.4776, 0.6349, 0.3651], ["Al", 0.4042, 0.3261, 0.4018], ["O", 0.0655, 0.6477, 0.3787], ["B", 0.2542, 0.7088, 0.1099], ["O", 0.255, 0.3332, 0.403], ["Al", 0.6625, 0.2626, 0.8653], ["O", 0.7174, 0.3511, 0.4056], ["O", 0.4787, 0.4539, 0.4742], ["B", 0.1219, 0.3871, 0.8783], ["O", 0.9488, 0.0495, 0.2345], ["Al", 0.136, 0.3371, 0.3092], ["Al", 0.7274, 0.0736, 0.0594], ["O", 0.9763, 0.8724, 0.5843], ["Al", 0.3337, 0.4666, 0.1601], ["Al", 0.7804, 0.6749, 0.4309], ["O", 0.1038, 0.1939, 0.367], ["B", 0.3171, 0.8005, 0.9155], ["Al", 0.0448, 0.7358, 0.2394], ["O", 0.2953, 0.6099, 0.1502], ["O", 0.9964, 0.7181, 0.7203], ["Al", 0.3865, 0.8239, 0.6855], ["Al", 0.608, 0.3766, 0.5188], ["Al", 0.5944, 0.9653, 0.6614], ["O", 0.6194, 0.5351, 0.9715], ["O", 0.9592, 0.5958, 0.2248], ["Al", 0.9522, 0.1515, 0.3588], ["O", 0.7667, 0.9341, 0.9947], ["Al", 0.5835, 0.7174, 0.2944], ["O", 0.4075, 0.4494, 0.294], ["Al", 0.8557, 0.965, 0.5604], ["O", 0.5986, 0.7509, 0.9682], ["O", 0.7771, 0.3557, 0.9037], ["O", 0.5217, 0.0736, 0.5922], ["O", 0.8802, 0.7877, 0.4173], ["B", 0.8338, 0.1783, 0.7168], ["O", 0.0606, 0.9152, 0.7594], ["Al", 0.0089, 0.2097, 0.6105], ["O", 0.1511, 0.7565, 0.1309], ["Al", 0.8836, 0.377, 0.4054], ["O", 0.531, 0.8294, 0.6149], ["O", 0.396, 0.562, 0.8779], ["O", 0.1946, 0.0829, 0.8252], ["Al", 0.2051, 0.2073, 0.4928], ["O", 0.5236, 0.2784, 0.6127], ["Al", 0.491, 0.7859, 0.0743], ["O", 0.1079, 0.1813, 0.1004], ["Al", 0.8955, 0.8615, 0.0438], ["Al", 0.8113, 0.2952, 0.1574], ["O", 0.1321, 0.3071, 0.5933], ["O", 0.5973, 0.9596, 0.8165], ["O", 0.6282, 0.1449, 0.9631], ["O", 0.7171, 0.9062, 0.5907], ["O", 0.3384, 0.4333, 0.6895], ["O", 0.7184, 0.636, 0.2929], ["O", 0.381, 0.089, 0.9136], ["O", 0.6971, 0.6797, 0.5741], ["O", 0.3059, 0.943, 0.6558], ["O", 0.7737, 0.7666, 0.805], ["O", 0.9095, 0.82, 0.187], ["O", 0.0302, 0.4365, 0.356], ["O", 0.558, 0.6568, 0.1364], ["B", 0.6339, 0.6468, 0.0348], ["Al", 0.9215, 0.3898, 0.8381], ["O", 0.8771, 0.5389, 0.8643], ["B", 0.4684, 0.172, 0.5698], ["B", 0.6396, 0.5817, 0.6252], ["B", 0.4561, 0.5236, 0.3754], ["O", 0.1719, 0.5626, 0.5835], ["O", 0.1208, 0.0989, 0.5824], ["O", 0.6871, 0.4756, 0.6009], ["B", 0.6361, 0.7972, 0.5443], ["B", 0.2143, 0.6701, 0.595], ["O", 0.0276, 0.3631, 0.9539], ["O", 0.342, 0.7748, 0.0375], ["O", 0.4052, 0.8161, 0.8411], ["O", 0.5324, 0.346, 0.8455], ["O", 0.0678, 0.8616, 0.3377], ["O", 0.3222, 0.6842, 0.6577], ["O", 0.2054, 0.8079, 0.8924], ["O", 0.6591, 0.0218, 0.1865], ["O", 0.7233, 0.183, 0.7495], ["Al", 0.4827, 0.4633, 0.9471], ["Al", 0.1851, 0.4337, 0.6538], ["O", 0.9215, 0.2537, 0.4918], ["O", 0.3445, 0.1973, 0.744], ["B", 0.5733, 0.9494, 0.1622], ["O", 0.533, 0.8513, 0.2191], ["Al", 0.6846, 0.8478, 0.8868], ["O", 0.8473, 0.17, 0.0677], ["Al", 0.1538, 0.3078, 0.0485], ["Al", 0.7688, 0.4978, 0.9731], ["Al", 0.4287, 0.318, 0.7343], ["Al", 0.924, 0.916, 0.3148], ["O", 0.3696, 0.1941, 0.5036], ["O", 0.0039, 0.972, 0.0089], ["O", 0.4225, 0.3996, 0.0648], ["O", 0.5423, 0.5957, 0.6853], ["O", 0.8852, 0.0904, 0.6544], ["Al", 0.077, 0.8768, 0.9103], ["O", 0.2247, 0.3528, 0.9194], ["B", 0.9895, 0.556, 0.3484], ["O", 0.1649, 0.7666, 0.5546], ["Al", 0.1776, 0.0068, 0.6933], ["Al", 0.99, 0.096, 0.0978], ["B", 0.3053, 0.1241, 0.8301]]}, "structure_after_r2scan": {"lattice_angstrom": [[11.364, 0.115, 0.283], [0.115, 11.326, -0.067], [0.283, -0.067, 11.795]], "sites_fractional": [["Al", 0.0483, 0.7773, 0.4579], ["O", 0.764, 0.6498, 0.0539], ["O", 0.8144, 0.4448, 0.1141], ["O", 0.9633, 0.767, 0.939], ["Al", 0.8992, 0.6859, 0.8283], ["O", 0.6756, 0.2734, 0.2129], ["O", 0.6376, 0.7978, 0.4256], ["Al", 0.5118, 0.0442, 0.9353], ["O", 0.0892, 0.4243, 0.7803], ["B", 0.6441, 0.2869, 0.3222], ["Al", 0.8166, 0.5892, 0.1818], ["O", 0.9179, 0.2651, 0.733], ["O", 0.8722, 0.5427, 0.4152], ["Al", 0.3976, 0.575, 0.7361], ["O", 0.2032, 0.3837, 0.1744], ["B", 0.0149, 0.8262, 0.6851], ["O", 0.5415, 0.2493, 0.3716], ["O", 0.886, 0.0254, 0.4244], ["O", 0.8995, 0.279, 0.2779], ["O", 0.5079, 0.9559, 0.0608], ["O", 0.4752, 0.6388, 0.3689], ["Al", 0.4086, 0.3234, 0.4014], ["O", 0.0664, 0.6439, 0.3728], ["B", 0.2563, 0.7054, 0.1054], ["O", 0.2592, 0.3239, 0.3939], ["Al", 0.6623, 0.2627, 0.8717], ["O", 0.7116, 0.3496, 0.4035], ["O", 0.4785, 0.4534, 0.4709], ["B", 0.1254, 0.3835, 0.8816], ["O", 0.9517, 0.0488, 0.2334], ["Al", 0.1403, 0.3304, 0.3064], ["Al", 0.7251, 0.0769, 0.0609], ["O", 0.9795, 0.8676, 0.5822], ["Al", 0.3405, 0.4661, 0.1658], ["Al", 0.777, 0.6812, 0.4254], ["O", 0.106, 0.1876, 0.3664], ["B", 0.3192, 0.796, 0.9127], ["Al", 0.0457, 0.7304, 0.236], ["O", 0.3044, 0.6135, 0.1553], ["O", 0.0008, 0.7147, 0.7172], ["Al", 0.3836, 0.8234, 0.6861], ["Al", 0.6075, 0.3805, 0.5221], ["Al", 0.5928, 0.9673, 0.6711], ["O", 0.6199, 0.5387, 0.9752], ["O", 0.9614, 0.5911, 0.2242], ["Al", 0.9531, 0.1515, 0.3565], ["O", 0.766, 0.9333, 0.9964], ["Al", 0.5801, 0.7248, 0.2977], ["O", 0.4128, 0.45, 0.2952], ["Al", 0.857, 0.9611, 0.5546], ["O", 0.5975, 0.756, 0.9757], ["O", 0.779, 0.3512, 0.9095], ["O", 0.5207, 0.0743, 0.6003], ["O", 0.8803, 0.7937, 0.4169], ["B", 0.832, 0.1753, 0.7159], ["O", 0.0585, 0.9143, 0.7554], ["Al", 0.0044, 0.2126, 0.6024], ["O", 0.1467, 0.7467, 0.1209], ["Al", 0.879, 0.3784, 0.4035], ["O", 0.5293, 0.8328, 0.6186], ["O", 0.3926, 0.5631, 0.8794], ["O", 0.189, 0.0867, 0.8232], ["Al", 0.2067, 0.2043, 0.4885], ["O", 0.5236, 0.2818, 0.6124], ["Al", 0.4864, 0.7915, 0.0835], ["O", 0.1095, 0.1827, 0.1006], ["Al", 0.8945, 0.857, 0.0455], ["Al", 0.8172, 0.2965, 0.1585], ["O", 0.1298, 0.3101, 0.5858], ["O", 0.5961, 0.9617, 0.8237], ["O", 0.6242, 0.1475, 0.9696], ["O", 0.7157, 0.9073, 0.5901], ["O", 0.3375, 0.4348, 0.6943], ["O", 0.7192, 0.6434, 0.2905], ["O", 0.372, 0.0867, 0.915], ["O", 0.6958, 0.6829, 0.5696], ["O", 0.3033, 0.944, 0.6569], ["O", 0.7735, 0.7648, 0.8033], ["O", 0.9087, 0.818, 0.1865], ["O", 0.031, 0.4325, 0.3545], ["O", 0.5572, 0.662, 0.1422], ["B", 0.6335, 0.6509, 0.0397], ["Al", 0.9259, 0.383, 0.8401], ["O", 0.879, 0.5353, 0.864], ["B", 0.4672, 0.1736, 0.5746], ["B", 0.64, 0.5853, 0.6236], ["B", 0.4569, 0.5253, 0.3753], ["O", 0.1726, 0.5594, 0.5841], ["O", 0.1209, 0.099, 0.5803], ["O", 0.6898, 0.4767, 0.5981], ["B", 0.6345, 0.8028, 0.545], ["B", 0.2167, 0.6679, 0.5905], ["O", 0.0278, 0.3584, 0.9557], ["O", 0.3426, 0.7726, 0.0323], ["O", 0.4075, 0.811, 0.8352], ["O", 0.5336, 0.3485, 0.8453], ["O", 0.0713, 0.8582, 0.3297], ["O", 0.317, 0.6838, 0.6598], ["O", 0.206, 0.8029, 0.8923], ["O", 0.6531, 0.0269, 0.1863], ["O", 0.7207, 0.1801, 0.7552], ["Al", 0.4828, 0.4683, 0.9475], ["Al", 0.1862, 0.4306, 0.6546], ["O", 0.9171, 0.2569, 0.4894], ["O", 0.3486, 0.198, 0.75], ["B", 0.5645, 0.957, 0.1668], ["O", 0.5241, 0.8589, 0.225], ["Al", 0.6853, 0.8494, 0.89], ["O", 0.8498, 0.1675, 0.07], ["Al", 0.1567, 0.3113, 0.051], ["Al", 0.7709, 0.4971, 0.9761], ["Al", 0.431, 0.3205, 0.7397], ["Al", 0.9258, 0.9158, 0.3122], ["O", 0.3697, 0.1964, 0.5108], ["O", 0.0046, 0.9681, 0.0085], ["O", 0.4288, 0.3997, 0.0646], ["O", 0.54, 0.5988, 0.6861], ["O", 0.8831, 0.089, 0.6468], ["Al", 0.0746, 0.8743, 0.9024], ["O", 0.2298, 0.3569, 0.9233], ["B", 0.989, 0.5528, 0.3456], ["O", 0.174, 0.7631, 0.5398], ["Al", 0.1735, 0.0129, 0.6927], ["Al", 0.9935, 0.0934, 0.0977], ["B", 0.3021, 0.1241, 0.8312]]}, "run_times": ["r²SCAN and HSE06 on the channel's crystal in our DFT code (4 atoms): 11 s on 16 vCPUs (Intel Xeon).", "melt, quench and vibrations of the glass with PET-MAD, 6 runs (125 atoms): 1,975 to 2,068 s each on 4 vCPUs (AMD EPYC).", "r²SCAN relaxation of the glass in our DFT code, 6 runs (125 atoms): 173 to 475 s each on 16 vCPUs (AMD EPYC, Intel Xeon).", "levels of the glass in our DFT code, once with HSE06 and twice with dielectric-dependent PBE0, 6 runs (125 atoms): 209 to 806 s each on 16 vCPUs (AMD EPYC).", "melt and quench of the insulator on the channel with PET-MAD, 10 runs (312 atoms): 1,537 to 1,995 s each on 16 vCPUs (AMD EPYC).", "r²SCAN relaxation of the stack in our DFT code, 10 runs (402 atoms): 448 to 1,365 s each on 16 vCPUs (AMD EPYC, Intel Xeon)."]}